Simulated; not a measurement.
{"formula": "LiSeF5", "space_group": "Cc", "property": "point defect", "of": {"defect": "Cd on Li's site"}, "method": {"name": "r²SCAN supercell at one k-point, searched from several starting structures in PBEsol, corrected for its size, and set against HSE06's band edges", "program": "VASP 6.6.1, with our DFT code for the band edges and the permittivity, and pydefect 0.10.1 for the correction"}, "notes": ["Charges from +1 to −3 were calculated, in a supercell of 70 atoms whose images lie 9.8 Å apart. There, at one mean-value k-point, away from Γ, VASP relaxed 20 defect structures with PBEsol, and then, with r²SCAN, the best at each charge that the defect held. A relaxation stops, often at its first step in the second functional, once it is predicted to gain under 4 meV more in the first or 8 meV in the second, and that gain is counted. One that runs out of steps may have up to 50 meV left. The size correction (after Kumagai and Oba) uses a static permittivity of 3.4 to 6.6 by axis.", "Only the nearest neighbours are listed, so longer bonds may be left out.", "The remaining notes are on the crystal's structure and ground state.", "The gap of a halide in r²SCAN is typically 25 to 35% too narrow, by our tests."], "caution": "Some of these results are doubtful; see the notes after them.", "values": {"stable_charges": null, "transition_levels": null, "formation_energy_with_fermi_level_at_valence_band_top_eV": null, "formation_energy_with_fermi_level_in_mid_gap_eV": null}, "structure": {"cell": {"a": 8.837, "b": 6.774, "c": 7.077, "beta": 112.14}, "sites": [["Li", "4a", 0, 0.156, 0], ["Se", "4a", 0.224, 0.2759, 0.724], ["F", "4a", 0.0928, 0.3332, 0.8723], ["F", "4a", 0.1459, 0.0149, 0.6926], ["F", "4a", 0.3274, 0.4807, 0.3039], ["F", "4a", 0.3883, 0.2027, 0.6329], ["F", "4a", 0.3586, 0.1935, 0.9544]], "relaxed_in": "r²SCAN", "starting_structure": "a calculated one from the Alexandria database"}, "ground_state": {"method": "r²SCAN", "program": "our DFT code", "energy_above_hull_meV_per_atom": 14, "magnetic_order": "none"}, "notes_on_the_results": {"notes": ["The band edges are HSE06's, by our DFT code, 7.2 eV apart. Aligned by the mean electrostatic potential, HSE06's valence-band top lies 0.70 eV below r²SCAN's, and its conduction-band bottom 0.48 eV above r²SCAN's, whose gap is 5.97 eV with the supercell's settings. Unless it is said below, a deep level stays put while those edges move, so its depth changes by that edge's shift.", "The defect's levels aren't settled, since at a charge of 0, −1 and −2 the whole cell rearranged. Started from the same rearrangement, the perfect supercell gains nothing that matters in PBEsol, so the rearrangement is the defect's own, and reaches too far for this cell.", "The study goes on without counting those runs of the defect, so none of the numbers below is settled. That leaves no calculated state at a charge of −1 and −2, though one there may be stable. It may lie far lower, so any formation energy below may be far too high, and any charge beyond those that were calculated is a guess. As the Fermi level rises through the gap, the defect's charge goes from +1 to 0. (+1/0) lies 4.78 eV above the valence-band top and 2.38 eV below the conduction-band bottom. A missing state could only deepen the donor level.", "At a charge of +1, it has 5 F at 2.16 to 2.31 Å, where Li had 4 F at 1.87 Å, and lies 0.6 Å off the site, and 4 F atoms have moved 0.6 to 0.7 Å off their sites. At a charge of 0, with one unpaired electron and 53% of the atoms' spin on one Se, it has 4 F at 2.08 to 2.27 Å, where Li had 4 F at 1.87 Å, and lies 0.8 Å off the site, and one F atom has moved 1.3 Å away from the defect's site.", "Formation energy, not settled: 1.68 eV with the Fermi level in mid-gap (−1.90 eV at the valence-band top and 2.89 eV at the conduction-band bottom), under the conditions of growth that favour the defect most, with chemical potentials, counted from the elements at 0 K, of −2.98 eV for Cd and −4.09 eV for Li, in equilibrium with elemental Se, solid LiF from the Materials Project, solid SeF₄ from the Materials Project and solid CdF₂ from the Materials Project. Where the energy is below zero, the defect would form until it had moved the Fermi level. These energies put the crystal 14 meV per atom above its competing phases of other formulas, which is within the functional's error, so it is taken as level with them, which narrows the chemical potentials' range or fixes them.", "At a charge of 0 the defect can capture a hole from the valence-band top, which frees 4.78 eV. Its luminescence isn't settled, since its levels aren't, so these numbers are only for information. The atoms then move, by 10.3 amu^½ Å in mass-weighted distance, and give 2.79 eV to phonons, so the emission peaks at 1.99 eV. Of that relaxation, 0.48 eV is the correction for the cell's size, mostly for the ions' polarisation beyond it. The motion and its forces are only those within the cell. By the forces that set off that motion, the phonons' mean energy is 38 meV, and so the Huang–Rhys factor is 74. That makes the band 0.77 eV wide at half its height in the cold, and 0.97 eV at 300 K. The two states' parabolas cross 0.35 eV up, which is the classical barrier to capture without light. Any error in HSE06's gap passes into these energies.", "At a charge of 0, −1, −2 and −3 at least one starting structure didn't settle, or rearranged the whole cell, and is left out.", "These further numbers aren't settled. States at a charge of 0, −1 and −2 aren't counted, since the whole cell rearranged. If they are counted, then by r²SCAN's own states, at +1, 0, −1 and −2, (+1/−1) lies 3.31 eV below the conduction-band bottom, (−1/−2) lies 1.24 eV below the conduction-band bottom and the uncounted state at a charge of 0 misses being stable by 0.51 eV.", "The remaining notes are on the crystal's structure and ground state.", "The crystal's relaxation moved far from the starting structure."], "on_the_method": {"known_error": "Twenty donors' levels were 0.15 eV from measured ones on average, but the seven deeper than 0.1 eV were 0.4 off and the worst 1.4; formation energies were 0.5 eV off for Schottky and Frenkel pairs, nearly all in halides, and a like calculation of neutral oxygen vacancies was 0.8 eV off."}}, "run_times": {"this_property": ["Our DFT code, r²SCAN single point (14 atoms, 48 k-points): 17 s on 4 vCPUs (Intel Xeon).", "Our DFT code, HSE06 single point with band energies (14 atoms, 30 k-points, bands at 4 k-points): 98 s on 16 vCPUs (Intel Xeon).", "Our DFT code, r²SCAN single point with band energies (14 atoms, 128 k-points, bands at 4 k-points): 28 s on 4 vCPUs (Intel Xeon).", "Our DFT code, r²SCAN DFPT Γ-point phonons, permittivity and Born charges with their ground state (14 atoms, 48 k-points, further k-points of its own for the field's response): 36 s on 16 vCPUs (Intel Xeon).", "pydefect, finite-size charge corrections, 25 runs: 1 to 3 s each on 4 vCPUs (AMD EPYC), summing to 60 s.", "Its runs, timed or not, include those on the perfect crystal, and any on an element, but not those behind its hull of competing phases."]}}